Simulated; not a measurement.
{"formula": "Cs2TlTiCl6", "space_group": "P-1", "property": "orbital make-up of the electronic states", "method": {"name": "r²SCAN+U+rVV10 (U = 1.4 eV on Ti), with Löwdin's projections of the states", "program": "our DFT code", "known_error": "In our tests on eleven compounds of Cr to Ni, VASP's U, which acts on other orbitals than our DFT code's, gave the d states 1 to 9 points more of the valence edge, in one made the lowest empty state another band's, and moved the d states' centre up by up to 0.4 eV and the anion's p down by up to 0.6 in the five where those were compared, while another choice of orbitals often changes a share by 10 to 60% of itself."}, "notes": ["Our DFT code projects the states on free atoms' orbitals, made orthogonal by Löwdin's method, and our own script averages over energy, so counts and shares are approximate.", "A shell's centre is the mean energy of the middle 80% of its filled states, over all its element's atoms, and its marks are the means around their 10% and 90% points. Its count includes its share of the bonds, so a formally empty shell has one too.", "Energies are from the valence-band top, and states are counted down to −17 eV. A shell may have gaps between its marks, so its centre is a mean and needn't be a level. Weight in a distant band can pull a mark far out, and the centre too.", "The U lowers the filled states of the shell that it acts on and raises the empty ones, so these figures depend on its size.", "The shares of the highest filled and the lowest empty state are means over any states that are degenerate with them. Those within 0.3 eV can differ, since a flatter band nearby can outweigh that state.", "The rest of the states lies in shells that aren't named, such as most elements' outer s, or in no orbital, as between the atoms. Most metals' empty p shells aren't projected on, so their neighbours' counts and shares take in part of that weight.", "The empty d shell of Cs isn't projected on, so the other atoms' shares take in part of that weight.", "These states are calculated without spin–orbit coupling, which would split Cs 5p and Tl 6p.", "The remaining notes are on the crystal's structure and ground state.", "In our tests on five chlorides and bromides, the gap in r²SCAN with a U was up to 1.5 eV too narrow.", "r²SCAN+U+rVV10 can choose the wrong magnetic order, or give one to a crystal that really has none.", "A U can give moments to a compound with one d electron that really has none, as it does the metal SrVO₃, and VO₂, whose ions really pair.", "With a U, an order of the d orbitals can distort a crystal far more than it really does."], "caution": "The crystal's structure or ground state is in some doubt; see the notes after the results.", "structure": {"cell": {"a": 7.442, "b": 7.52, "c": 7.632, "alpha": 62.62, "beta": 62.09, "gamma": 61.87}, "sites": [["Cs", "2i", 0.2478, 0.2546, 0.2482], ["Tl", "1a", 0, 0, 0], ["Ti", "1h", 0.5, 0.5, 0.5], ["Cl", "2i", 0.2356, 0.7292, 0.3187], ["Cl", "2i", 0.2785, 0.6708, 0.7748], ["Cl", "2i", 0.3177, 0.2376, 0.6957]], "relaxed_in": "r²SCAN+U+rVV10 (U = 1.4 eV on Ti)", "starting_structure": "a calculated one from the Alexandria database"}, "values": {"filled_shells": {"Cs 5p": {"electrons_per_atom": 6.0, "centre_eV": -7.81, "lower_mark_eV": -7.9, "upper_mark_eV": -7.7}, "Tl 6s": {"electrons_per_atom": 1.9, "centre_eV": -3.88, "lower_mark_eV": -5.9, "upper_mark_eV": -1.3}, "Tl 6p": {"electrons_per_atom": 0.8, "centre_eV": null, "lower_mark_eV": null, "upper_mark_eV": -2.5}, "Ti 3d": {"electrons_per_atom": 2.4, "centre_eV": -2.53, "lower_mark_eV": null, "upper_mark_eV": -0.1}, "Cl 3p": {"electrons_per_atom": 5.6, "centre_eV": -2.98, "lower_mark_eV": -4.3, "upper_mark_eV": -2.0}}, "shares_within_0.3_eV_of_the_valence_band_top_percent": {"Ti 3d": 77, "Cl 3p": 21, "the rest": 2}, "shares_within_0.3_eV_of_the_conduction_band_bottom_percent": {"Ti 3d": 86, "Cl 3p": 10, "Tl 6p": 1, "the rest": 3}, "shares_of_the_highest_filled_state_percent": {"Ti 3d": 76, "Cl 3p": 23, "the rest": 1}, "shares_of_the_lowest_empty_state_percent": {"Ti 3d": 83, "Cl 3p": 8, "Tl 6p": 6, "the rest": 3}, "other_spins_edge_below_the_valence_band_top_eV": 1.1, "other_spins_edge_above_the_conduction_band_bottom_eV": 0.64, "top_and_bottom_have_opposite_spins": false}, "ground_state": {"method": "r²SCAN+U+rVV10", "program": "our DFT code", "energy_above_hull_meV_per_atom": 13, "magnetic_order": "ferromagnetic", "kind_of_order_is_decided_in_this_method": false}, "notes_on_the_results": {"notes": ["Part of Tl 6p lies far down, among the s bands, which pull its lower mark down to −15.3 eV, and can pull its centre too, which comes out at −6.65 eV, so neither is given as a value.", "Part of Ti 3d lies far down, among the s bands, which pull its lower mark down to −7.3 eV, so that isn't given as a value.", "The highest energy at which Cs 5p holds most of the states is −7.73 eV, and the next band begins 1.50 eV above that.", "The remaining notes are on the crystal's structure and ground state.", "The crystal's relaxation began in space group Fm-3m with 10 atoms in the primitive cell, and didn't keep that symmetry.", "The magnetic order is undecided, since the lowest states are too close to rank with confidence. The spins lie 7.4 Å or more apart and hardly couple, so they would be paramagnetic at all but the lowest temperatures.", "The gap depends on the order: in r²SCAN+U+rVV10 and on the same k-points, another state, with opposed spins and no net moment, has a gap that is 0.09 eV wider.", "The electrons with a U may settle in several states, and this is the lowest that a search found in this cell."]}, "run_times": {"this_property": ["Our DFT code, r²SCAN+U+rVV10 single point with density of states (10 atoms, 4×4×4 k-mesh, 9×9×9 k-mesh for the density of states, spin-polarised): 1.9 min on 16 vCPUs (Intel Xeon)."]}}